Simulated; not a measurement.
{"defect": "a vacancy of O", "place": "3.3 Å into the amorphous HfO₂ from interface 1, the Ga face, (0001), of GaN under HfO₂", "stack": "HfO₂ on GaN(0001)", "series": ["the O vacancy in a stack of HfO₂ on GaN(0001), by its depth at interface 1, the Ga face, (0001), of GaN under HfO₂"], "model": "The clean cell has 263 atoms and is 11.5 × 11.5 Å in the plane. It repeats 13 Å of GaN and 10 Å of amorphous HfO₂, with no vacuum. The cell is a periodic stack of 13 Å of GaN(0001), at its own r²SCAN lattice in the plane, and 10 Å of amorphous HfO₂, of about 9.7 g/cm³. The channel's two faces have 14 Ga–O, 12 N–Hf, 3 N–H and 1 Ga–H bonds. The film has just enough oxygen to close every shell. The learned potentials NEP89 and PET-MAD melted the film and cooled it over about 110 ps, with restraints that kept the faces' chosen bonds, the layers and a small dipole, and kept it from crystallising. It was chosen from several such quenches for a clean gap and a weak field in the channel, in r²SCAN. r²SCAN made and undid 12 defects in it, to let it settle, and relaxed its atoms and its period. A real interface has many local structures, and this is only one model.", "method": "Plane-wave PAW DFT in our DFT code, with waves that fade out about a cutoff of 510 eV and end at 561, the one k-point (¼, ¼, ¼) and 0.01 eV of Gaussian smearing. The meta-GGA r²SCAN and the screened hybrid HSE06 each relaxed all the atoms, at a fixed lattice. The learned potential PET-MAD, which knows no charge, relaxed 40 starts near this site and proposed 6 forms. Rough neutral single points, and then the relaxed states' orbitals, suggested which charges could be stable with the Fermi level between about -0.9 and 4.7 eV on HSE06's scale below. No charge past ±4 was tried, nor past ±2 in a cell that differs from the clean one only by an O atom or an added H. r²SCAN relaxed the likeliest forms, and some that were built by rule, with the charge +2, +1, 0, −1 or −2. In each charge that it held, it also relaxed any new form among the lowest two that another learned potential found from those forms and 32 or more distortions. That search had two rounds, whose starts and forms are counted together, repeats included. The second had more and other distortions, and handed up to twice as many forms to r²SCAN. HSE06 relaxed the lowest of them and further starts, with the charge +2, +1, 0, −1 or −2. Each charge's lowest state was then solved again, in every functional, with a free spin and a search for lower electronic states. A charge counts only if it stays at the defect. Its periodic images are removed by this study's own solution of Komsa and Pasquarello's model, with a Gaussian charge and a fitted dipole between layers of calculated permittivity, lined up at the far atoms. As a check, HSE06 relaxed each state again in a cell of twice the area, without that search. A layer's band edges are calculated apart, in the same functional on a k-mesh, and lined up by the potential at its inner atoms. They are the bulk material's, and lack a thin layer's confinement, though a monolayer's are those of the lone sheet. A crystal's have r²SCAN's shift from spin–orbit coupling, which nothing else has, and a glass's lie in the tails of its bands. No energy has vibrations or temperature.", "known_errors": "Against 10 measured levels of dangling bonds at Si and SiC under SiO₂, HSE06 was 0.58 eV off on average (28% of the gap). That failed our check, as it did no better between like cases than predicting no change. On Si its +1/0 levels were on average 0.31 eV too low (28%), and its 0/−1 levels 0.13 eV too high (12%). On SiC those of a C adatom over a second-layer C, which may not be the measured centre, were 2.01 eV too high (62%). On the hollow site, which was tried afterwards, its +1/0 level was 0.43 eV too low (13%), and its 0/−1 level 0.92 eV too high (28%). Against 46 measured levels of main-group defects in bulk crystals, placed in the middle of such stacks' channels, HSE06 gave a value for 43, and was 0.13 eV off on average (7% of the gap). That missed our marks, but beat predicting no change between like cases. Against 24 measured levels of transition metals placed likewise, HSE06 was 0.18 eV off on average (13% of the gap). That passed our check. Against 9 measured levels in insulators, which are less surely assigned, HSE06 gave a value for 7, and was 0.54 eV off on average (8% of the insulator's calculated gap), mostly too low. That missed our marks, but beat predicting no change between like cases. Against 36 measured valence offsets at insulators, HSE06 was 0.73 eV off on average (36% of their size), mostly too low. That missed our marks, but beat predicting no change between like cases. HSE06's isotropic hyperfine couplings were a median of 22% from 9 measured ones. That missed our marks, but beat predicting no change between like cases. This stack's HSE06 barrier for holes from GaN into amorphous HfO₂, at its (0001) face, is 0.45 eV (75%) over the median of 5 laboratories' measurements, which span 1.1 eV. This stack's HSE06 barrier for holes from GaN into amorphous HfO₂, at its (000-1) face, is 0.71 eV (51%) under one laboratory's measurement. A 4×4 k-mesh moved r²SCAN's formation energies of seven defects by up to 0.03 eV (about 1%) in a stack on Si that is 12 Å wide, and a Si vacancy's by 0.18 eV (about 5%) in one of 11 Å. The search for forms had one round unless the method says two, and it can miss a lower one, above all in a glass. After one round, a harder search put some charge over 0.1 eV lower in r²SCAN in 18 of 70 random defects, by 0.55 eV on average (19% of those formation energies) and up to 1.3. After two, a third round did so in 8 of 50 others, by 0.47 eV on average (23% of those formation energies) and up to 1.0. A state with fewer than two unpaired electrons had our DFT code's light search for lower electronic states, and its standard one lowered none of 180 such states. In 139 defects, VASP's r²SCAN levels on the same structures differed by 0.02 eV on average (0.8% of the first layer's HSE06 gap).", "notes": ["In HSE06's charge +2 every held start rebonded, so that the defect left the site at which it was made, or spread into the glass. A level to a charge that stayed includes that rearrangement, which needn't be undone when the carrier returns.", "In HSE06's charge 0 and −2 the atoms that have moved or rebonded reach nearly or right across the cell, so that form may need its own periodic images. ", "No vacancy was annealed. An ionic glass can close up around an ionised one, so charge +2 may reach lower forms, which would raise its levels. In two bulk cells of amorphous IGZO, anneals gained 0.5 to 0.9 eV, though much of that may have been the glass's own ageing.", "The defect may have further levels in its own layer's wider gap, since a charge whose orbital lies in the bands of GaN can't be kept on it here.", "A level within about 1 eV of an edge of amorphous HfO₂ may be that of a carrier which the glass traps by itself, beside the defect.", "At a level outside the gap of GaN, one of the two charges would in time give its carrier to those bands. It stays at the defect here, since this thin cell's gap is wider or its own atoms hold it."], "conventions": "Edges, levels and orbitals count from each functional's own valence edge of GaN, where that layer comes nearest to the defect. A formation energy has the Fermi level there, and exchanges atoms with O₂ molecules. Atoms keep their numbers in the clean stack. The near atoms' places count from the defect's centre, with z across the layers. Each is at its periodic image nearest that, so a bond may cross the cell's edge. An IAO charge is an atom's charge in our DFT code's intrinsic atomic orbitals. A distortion includes any shift of whole layers against each other, which so small a cell can exaggerate.", "the_site_in_the_clean_stack_in_HSE06": {"atoms": [{"atom": "O219", "bonds_angstrom": ["Hf 2.128", "Hf 2.200", "Hf 2.287", "Hf 2.293"], "bond_angles_degrees": [86.1, 95.0, 98.5, 109.1, 134.2, 139.6], "iao_charge": -0.81}], "distances_between_its_neighbours_angstrom": [3.13, 3.26, 3.4, 3.53, 4.07, 4.21]}, "band_edges_eV": {"HSE06": {"GaN": {"valence": 0.0, "conduction": 3.21}, "amorphous HfO₂": {"valence": -0.89, "conduction": 4.67}}, "HISS": {"GaN": {"valence": 0.0, "conduction": 4.06}, "amorphous HfO₂": {"valence": -1.06, "conduction": 5.3}}, "TASK": {"GaN": {"valence": 0.0, "conduction": 3.11}, "amorphous HfO₂": {"valence": -0.76, "conduction": 4.55}}, "r²SCAN": {"GaN": {"valence": 0.0, "conduction": 2.36}, "amorphous HfO₂": {"valence": -0.68, "conduction": 3.77}}, "G₀W₀ from HSE06, in the bulk crystal, on HSE06's scale, with no like correction to the defect's levels": {"known_error": "G₀W₀'s edges aren't shown to be better than the hybrids'. It has no vertex terms or vibrations, its gap of Si is 1.41 eV, or 26% over the 1.12 measured at room temperature, and a start from r²SCAN made seven crystals' gaps 6 to 15% narrower.", "GaN": {"valence": -0.8, "conduction": 3.11}}}, "lowest held charges as the Fermi level rises through the gap of GaN": {"HSE06": ["+2"], "HISS": ["+2"], "TASK": ["+2"], "r²SCAN": ["+2"]}, "charge_transition_levels": [{"charges": "+2/+1", "eV": {"HSE06": 5.74, "HISS": 6.24, "TASK": 5.75, "r²SCAN": 5.21}, "against GaN": {"over the conduction edge": ["HSE06", "HISS", "TASK", "r²SCAN"]}, "in_HSE06": {"both_charges_can_be_the_lowest": false, "mass_weighted_distortion_angstrom_root_u": 27.1, "note": "The two charges differ in their bonds, so the distortion and any relaxation energy include that rebonding, which may have a barrier.", "from the edges of GaN, eV": {"over_valence": 5.74, "under_conduction": -2.53}, "from the edges of amorphous HfO₂, eV": {"over_valence": 6.63, "under_conduction": -1.07}, "at the fixed atoms of charge +1": {"vertical_level_eV": 1.49}, "eV in a cell of twice the area": 5.7}}, {"charges": "+2/−2", "eV": {"HSE06": 4.04, "HISS": 4.55, "TASK": 3.82, "r²SCAN": 3.43}, "against GaN": {"over the conduction edge": ["HSE06", "HISS", "TASK", "r²SCAN"]}, "in_HSE06": {"both_charges_can_be_the_lowest": true, "mass_weighted_distortion_angstrom_root_u": 29.8, "note": "The two charges differ in their bonds, so the distortion and any relaxation energy include that rebonding, which may have a barrier.", "from the edges of GaN, eV": {"over_valence": 4.04, "under_conduction": -0.83}, "from the edges of amorphous HfO₂, eV": {"over_valence": 4.93, "under_conduction": 0.63}}}, {"charges": "+1/0", "eV": {"HSE06": 2.89, "HISS": 3.33, "TASK": 2.61, "r²SCAN": 2.33}, "against GaN": {"in the gap": ["HSE06", "HISS", "TASK", "r²SCAN"]}, "in_HSE06": {"both_charges_can_be_the_lowest": false, "mass_weighted_distortion_angstrom_root_u": 6.0, "note": "The two charges differ in their bonds, so the distortion and any relaxation energy include that rebonding, which may have a barrier.", "from the edges of GaN, eV": {"over_valence": 2.89, "under_conduction": 0.32}, "from the edges of amorphous HfO₂, eV": {"over_valence": 3.78, "under_conduction": 1.78}, "at the fixed atoms of charge +1": {"vertical_level_eV": 3.92, "relaxation_energy_eV": 1.03}, "at the fixed atoms of charge 0": {"vertical_level_eV": 1.72, "relaxation_energy_eV": 1.17}}}, {"charges": "0/−1", "eV": {"HSE06": 3.94, "HISS": 4.34, "TASK": 3.77, "r²SCAN": 3.3}, "against GaN": {"over the conduction edge": ["HSE06", "HISS", "TASK", "r²SCAN"]}, "in_HSE06": {"both_charges_can_be_the_lowest": false, "mass_weighted_distortion_angstrom_root_u": 16.0, "note": "The two charges differ in their bonds, so the distortion and any relaxation energy include that rebonding, which may have a barrier.", "from the edges of GaN, eV": {"over_valence": 3.94, "under_conduction": -0.73}, "from the edges of amorphous HfO₂, eV": {"over_valence": 4.83, "under_conduction": 0.73}, "at the fixed atoms of charge −1": {"vertical_level_eV": 2.88, "relaxation_energy_eV": 1.06}}}, {"charges": "−1/−2", "eV": {"HSE06": 3.58, "HISS": 4.3, "TASK": 3.16, "r²SCAN": 2.9}, "against GaN": {"over the conduction edge": ["HSE06", "HISS", "TASK", "r²SCAN"]}, "in_HSE06": {"both_charges_can_be_the_lowest": false, "mass_weighted_distortion_angstrom_root_u": 18.6, "note": "The two charges differ in their bonds, so the distortion and any relaxation energy include that rebonding, which may have a barrier.", "from the edges of GaN, eV": {"over_valence": 3.58, "under_conduction": -0.37}, "from the edges of amorphous HfO₂, eV": {"over_valence": 4.47, "under_conduction": 1.09}}}], "U = E(q+1) + E(q−1) − 2E(q), in eV, by q": {"0": {"HSE06": 1.05, "HISS": 1.01, "TASK": 1.16, "r²SCAN": 0.96}, "−1": {"HSE06": -0.36, "HISS": -0.04, "TASK": -0.61, "r²SCAN": -0.4}}, "charge_states": [{"charge": "+2", "formation_energy_eV": {"HSE06": -2.22, "HISS": -2.68, "r²SCAN": -0.87}, "in_HSE06": {"net_spin_moment_mu_B": 0, "atoms": [{"atom": "Hf221", "bonds_angstrom": {"O247": 2.024, "O198": 2.066, "O175": 2.095, "O257": 2.11, "O203": 2.123, "O202": 2.224}, "iao_charge": 1.62, "iao_charge_in_the_clean_stack": 1.57}, {"atom": "Hf223", "bonds_angstrom": {"O151": 2.018, "O176": 2.064, "O163": 2.075, "O235": 2.088, "O247": 2.096, "O152": 2.135}, "iao_charge": 1.57, "iao_charge_in_the_clean_stack": 1.56}, {"atom": "Hf224", "bonds_angstrom": {"O229": 2.034, "O160": 2.082, "O163": 2.101, "O247": 2.117, "O159": 2.117, "O199": 2.215}, "iao_charge": 1.61, "iao_charge_in_the_clean_stack": 1.56}, {"atom": "Hf181", "bonds_angstrom": {"O209": 1.965, "O257": 2.052, "O248": 2.073, "O186": 2.144, "O199": 2.149, "O205": 2.215}, "iao_charge": 1.53, "iao_charge_in_the_clean_stack": 1.54}, {"atom": "Hf172", "bonds_angstrom": {"O164": 1.891, "O241": 2.033, "O232": 2.069, "O180": 2.096, "O199": 2.158}, "iao_charge": 1.54, "iao_charge_in_the_clean_stack": 1.53}, {"atom": "O247", "bonds_angstrom": {"Hf221": 2.024, "Hf223": 2.096, "Hf224": 2.117}, "bond_angles_degrees": [104.2, 122.8, 130.1], "iao_charge": -0.76, "iao_charge_in_the_clean_stack": -0.76}, {"atom": "Hf178", "bonds_angstrom": {"O240": 2.031, "O248": 2.084, "O237": 2.124, "O186": 2.149, "O171": 2.184, "O225": 2.257, "O205": 2.314}, "iao_charge": 1.49, "iao_charge_in_the_clean_stack": 1.51}, {"atom": "O199", "bonds_angstrom": {"Hf181": 2.149, "Hf172": 2.158, "Hf224": 2.215}, "bond_angles_degrees": [110.5, 120.8, 123.8], "iao_charge": -0.84, "iao_charge_in_the_clean_stack": -0.76}], "distances_across_the_defect_angstrom": {"Hf223–Hf224": 3.32, "Hf224–Hf181": 3.59, "Hf221–Hf223": 3.62, "Hf221–Hf181": 3.73, "Hf221–Hf224": 3.75, "Hf223–Hf181": 5.19}, "new_bonds_angstrom": {"N1–Hf250": 2.66, "Hf178–O237": 2.12, "Hf181–O205": 2.21, "Hf181–O248": 2.07, "O199–Hf224": 2.21, "Hf221–O247": 2.02, "Hf223–O247": 2.1, "O225–Hf263": 2.27, "Hf226–O262": 2.61, "Hf227–O237": 2.34}, "broken_bonds_angstrom": {"Hf172–O247": 4.79, "Hf178–O199": 4.0, "Hf181–O229": 3.12, "Hf181–O247": 3.47, "Hf184–O233": 3.16, "Hf185–O199": 2.85, "Hf226–O233": 3.56, "O237–Hf250": 3.12}, "largest_move_of_a_host_atom_angstrom": {"within 5 Å": 2.99, "beyond": 1.08}, "included_correction_for_periodic_images_eV": 0.07, "near_atoms_angstrom": {"O247": [0.14, -0.25, -0.2], "Hf224": [-1.49, 0.69, -1.17], "Hf221": [0.16, -1.59, 1.31], "Hf223": [1.74, -0.02, -1.54], "O199": [-1.01, 2.32, 0.24], "O163": [0.18, 1.05, -2.39], "O257": [-0.68, -0.21, 2.67], "O229": [-2.79, -0.11, 0.17], "O202": [1.82, -0.41, 2.21], "O235": [2.51, 1.47, -0.3], "O175": [-1.53, -2.59, 0.57], "Hf181": [-1.35, 1.69, 2.27], "O176": [2.98, -1.07, -0.26], "O159": [-2.03, -1.08, -2.2], "O151": [1.4, -1.86, -2.3], "O186": [0.73, 2.2, 2.38], "O198": [1.31, -3.08, 0.45], "O160": [-2.74, 1.95, -2.25], "O203": [0.62, -3.02, 2.81], "O241": [0.95, 4.14, -0.65], "O152": [3.63, 0.52, -2.37], "O209": [-3.31, 1.6, 2.38], "Hf172": [-1.06, 4.38, -0.4], "O205": [-0.53, 1.87, 4.32], "O248": [-1.53, 3.68, 2.82], "O164": [-1.18, 4.49, -2.28], "O232": [-3.04, 4.33, 0.2], "O171": [1.62, 4.65, 2.04], "Hf178": [0.37, 3.89, 3.66], "O180": [-0.34, -5.41, 0.83], "O240": [0.56, -5.56, 3.69], "O237": [1.6, 4.03, 5.38], "O225": [-0.9, 4.25, 5.49]}}, "change of HSE06's formation energy in a cell of twice the area, eV": 0.04, "higher_forms_without_the_electronic_search": {"r²SCAN": [{"eV_higher": 2.14, "net_spin_moment_mu_B": 0, "new_bonds_angstrom": {"O176–Hf221": 2.12, "Hf181–O205": 2.21, "Hf184–O186": 2.39, "O193–Hf222": 2.19, "Hf221–O247": 2.35, "Hf222–O234": 2.43, "Hf223–O247": 2.66}, "broken_bonds_angstrom": {"O152–Hf222": 3.19, "Hf172–O247": 4.27, "O176–Hf238": 3.18, "Hf178–O186": 3.2, "Hf181–O229": 3.1, "Hf184–O235": 2.84, "Hf187–O232": 3.64, "Hf226–O233": 3.02}}]}}, {"charge": "+1", "formation_energy_eV": {"HSE06": 3.52, "HISS": 3.56, "r²SCAN": 4.34}, "in_HSE06": {"net_spin_moment_mu_B": 1, "atoms": [{"atom": "Hf221", "bonds_angstrom": {"O198": 2.021, "O202": 2.079, "O203": 2.089, "O257": 2.096, "O176": 2.131, "O175": 2.342}, "iao_charge": 1.44, "iao_charge_in_the_clean_stack": 1.57}, {"atom": "Hf223", "bonds_angstrom": {"O176": 1.97, "O152": 2.002, "O235": 2.03, "O163": 2.036, "O151": 2.123}, "iao_charge": 1.48, "iao_charge_in_the_clean_stack": 1.56}, {"atom": "Hf224", "bonds_angstrom": {"O247": 1.992, "O160": 1.992, "O229": 2.036, "O163": 2.077, "O159": 2.077}, "iao_charge": 1.46, "iao_charge_in_the_clean_stack": 1.56}, {"atom": "Hf181", "bonds_angstrom": {"O209": 2.008, "O257": 2.045, "O247": 2.086, "O199": 2.136, "O186": 2.31, "O205": 2.457, "O229": 2.74}, "iao_charge": 1.44, "iao_charge_in_the_clean_stack": 1.54}, {"atom": "O152", "bonds_angstrom": {"Ga137": 1.912, "Hf223": 2.002, "Hf238": 2.175}, "bond_angles_degrees": [111.2, 111.9, 127.8], "iao_charge": -0.75, "iao_charge_in_the_clean_stack": -0.79}, {"atom": "Hf222", "bonds_angstrom": {"O156": 2.061, "O179": 2.072, "O193": 2.172, "O211": 2.196, "O235": 2.203, "O218": 2.205, "O234": 2.415, "O153": 2.812}, "iao_charge": 1.63, "iao_charge_in_the_clean_stack": 1.64}, {"atom": "O176", "bonds_angstrom": {"Hf223": 1.97, "Hf221": 2.131, "Hf184": 2.281, "Hf194": 2.718}, "bond_angles_degrees": [92.7, 94.8, 101.9, 116.7, 120.1, 130.1], "iao_charge": -0.73, "iao_charge_in_the_clean_stack": -0.77}, {"atom": "Hf238", "bonds_angstrom": {"O155": 1.913, "O158": 2.049, "O218": 2.124, "O173": 2.137, "O152": 2.175, "O195": 2.194}, "iao_charge": 1.53, "iao_charge_in_the_clean_stack": 1.52}], "distances_across_the_defect_angstrom": {"Hf224–Hf181": 3.31, "Hf221–Hf181": 3.39, "Hf221–Hf223": 3.55, "Hf223–Hf224": 3.56, "Hf221–Hf224": 4.26, "Hf223–Hf181": 4.46}, "new_bonds_angstrom": {"O176–Hf221": 2.13, "Hf181–O205": 2.46, "Hf184–O186": 2.43, "O193–Hf222": 2.17, "Hf222–O234": 2.42}, "broken_bonds_angstrom": {"O152–Hf222": 3.23, "O176–Hf238": 3.24, "Hf178–O186": 3.4, "Hf226–O233": 3.18, "O240–Hf263": 2.92}, "largest_move_of_a_host_atom_angstrom": {"within 5 Å": 0.83, "beyond": 0.64}, "hirshfeld_spins": {"Hf221": 0.22, "Hf181": 0.19, "Hf224": 0.17, "Hf223": 0.12}, "hyperfine_couplings_MHz": [{"atom": "Hf221", "isotope": "Hf-177", "isotropic": 67.7, "principal_values": [56.4, 59.4, 87.4]}, {"atom": "Hf181", "isotope": "Hf-177", "isotropic": 52.8, "principal_values": [47.8, 49.7, 61.1]}, {"atom": "Hf224", "isotope": "Hf-177", "isotropic": 39.3, "principal_values": [31.9, 32.9, 53.0]}, {"atom": "O247", "isotope": "O-17", "isotropic": -16.2, "principal_values": [-27.5, -10.6, -10.4]}], "localised_orbitals": [{"eV": 1.87, "spin": "up", "filling": 1.0, "share_on_the_near_atoms": 0.88, "largest_shares": {"Hf221": 0.18, "Hf181": 0.14, "Hf224": 0.12, "Hf223": 0.08}}, {"eV": 3.75, "spin": "down", "filling": 0.0, "share_on_the_near_atoms": 0.79, "largest_shares": {"Hf181": 0.15, "Hf221": 0.15, "Hf224": 0.11, "Hf223": 0.08}}], "included_correction_for_periodic_images_eV": 0.0, "near_atoms_angstrom": {"Hf221": [0.57, -1.63, 1.33], "O176": [2.17, -0.84, 0.17], "Hf223": [1.79, 0.15, -1.5], "Hf224": [-1.74, 0.61, -1.46], "O247": [-1.18, 2.07, -0.23], "Hf181": [-1.1, 1.3, 1.71], "O186": [1.21, 1.27, 1.82], "O163": [0.1, 0.84, -2.4], "O257": [-0.59, -0.45, 2.62], "O229": [-2.78, -0.16, 0.11], "O175": [-1.41, -2.56, 0.5], "O235": [2.62, 1.72, -0.52], "O151": [1.45, -1.81, -2.24], "O159": [-2.1, -1.28, -2.26], "O202": [2.03, -0.95, 2.66], "O198": [1.22, -3.28, 0.37], "O199": [-0.28, 3.27, 1.58], "Hf184": [3.41, 0.25, 1.74], "O209": [-3.04, 1.66, 2.08], "O203": [0.6, -3.14, 2.77], "O160": [-2.95, 1.87, -2.41], "Hf194": [2.61, -3.22, -1.07], "O152": [3.58, 0.14, -2.41], "O205": [-0.35, 1.92, 3.96], "O234": [3.66, 2.36, 1.69], "O218": [4.86, 0.41, 0.15], "O173": [4.23, -2.55, -0.01], "O195": [-4.89, -1.54, 0.13], "O153": [2.99, 3.49, -2.53], "O193": [-4.81, 2.16, 0.28], "Hf238": [5.03, -1.08, -1.35], "Hf222": [4.68, 2.51, -0.5], "O158": [4.09, -2.53, -2.46], "O179": [3.51, 4.13, 0.06], "Ga137": [3.39, 0.36, -4.3], "O155": [-4.97, -0.55, -2.43], "O156": [-5.77, 2.44, -2.28], "O211": [-5.61, 4.35, -0.61]}}, "change of HSE06's formation energy in a cell of twice the area, eV": 0.0, "higher_forms_without_the_electronic_search": {"r²SCAN": [{"eV_higher": 0.45, "net_spin_moment_mu_B": 1, "broken_bonds_angstrom": {"Hf178–O186": 3.04, "O240–Hf263": 2.88}}]}}, {"charge": "0", "formation_energy_eV": {"HSE06": 6.41, "HISS": 6.9, "r²SCAN": 6.68}, "in_HSE06": {"net_spin_moment_mu_B": 0, "atoms": [{"atom": "Hf221", "bonds_angstrom": {"O198": 2.026, "O202": 2.087, "O257": 2.104, "O203": 2.12, "O176": 2.136, "O175": 2.394}, "iao_charge": 1.41, "iao_charge_in_the_clean_stack": 1.57}, {"atom": "Hf223", "bonds_angstrom": {"O176": 1.985, "O235": 2.034, "O163": 2.046, "O152": 2.048, "O151": 2.128}, "iao_charge": 1.41, "iao_charge_in_the_clean_stack": 1.56}, {"atom": "Hf224", "bonds_angstrom": {"O247": 2.026, "O160": 2.058, "O163": 2.063, "O159": 2.07, "O229": 2.071}, "iao_charge": 1.33, "iao_charge_in_the_clean_stack": 1.56}, {"atom": "Hf181", "bonds_angstrom": {"O209": 2.023, "O257": 2.037, "O199": 2.115, "O247": 2.202, "O186": 2.472, "O229": 2.504, "O205": 2.779}, "iao_charge": 1.31, "iao_charge_in_the_clean_stack": 1.54}, {"atom": "O152", "bonds_angstrom": {"Ga137": 1.898, "Hf223": 2.048, "Hf238": 2.162}, "bond_angles_degrees": [112.3, 112.4, 127.1], "iao_charge": -0.77, "iao_charge_in_the_clean_stack": -0.79}, {"atom": "Hf222", "bonds_angstrom": {"O156": 2.045, "O179": 2.091, "O211": 2.115, "O193": 2.179, "O218": 2.209, "O235": 2.249, "O234": 2.436}, "iao_charge": 1.62, "iao_charge_in_the_clean_stack": 1.64}, {"atom": "O153", "bonds_angstrom": {"Ga138": 1.817, "Hf204": 1.949}, "bond_angles_degrees": [118.5], "iao_charge": -0.78, "iao_charge_in_the_clean_stack": -0.76}, {"atom": "O176", "bonds_angstrom": {"Hf223": 1.985, "Hf221": 2.136, "Hf184": 2.26, "Hf194": 2.664}, "bond_angles_degrees": [93.4, 96.7, 102.0, 113.4, 115.7, 133.7], "iao_charge": -0.74, "iao_charge_in_the_clean_stack": -0.77}], "distances_across_the_defect_angstrom": {"Hf224–Hf181": 3.07, "Hf221–Hf181": 3.31, "Hf223–Hf224": 3.43, "Hf221–Hf223": 3.45, "Hf221–Hf224": 4.16, "Hf223–Hf181": 4.27}, "new_bonds_angstrom": {"O176–Hf221": 2.14, "Hf184–O186": 2.38, "O193–Hf222": 2.18, "Hf222–O234": 2.44, "Hf228–O247": 2.55}, "broken_bonds_angstrom": {"O152–Hf222": 3.29, "O153–Hf222": 2.88, "O176–Hf238": 3.14, "Hf178–O186": 3.32, "Hf226–O233": 3.2}, "largest_move_of_a_host_atom_angstrom": {"within 5 Å": 0.76, "beyond": 0.69}, "localised_orbitals": [{"eV": 2.03, "spin": "both", "filling": 1.0, "share_on_the_near_atoms": 0.88, "largest_shares": {"Hf181": 0.2, "Hf224": 0.17, "Hf221": 0.14, "Hf223": 0.11}}], "included_correction_for_periodic_images_eV": -0.01, "near_atoms_angstrom": {"Hf221": [0.58, -1.58, 1.3], "Hf223": [1.72, 0.17, -1.44], "Hf181": [-1.16, 1.22, 1.53], "Hf224": [-1.68, 0.59, -1.43], "O176": [2.25, -0.87, 0.17], "O163": [0.1, 0.93, -2.42], "O186": [1.29, 1.31, 1.88], "O257": [-0.58, -0.41, 2.61], "O229": [-2.75, -0.16, 0.18], "O247": [-1.72, 2.28, -0.31], "O175": [-1.43, -2.62, 0.52], "O151": [1.42, -1.78, -2.24], "O235": [2.66, 1.7, -0.49], "O159": [-2.13, -1.26, -2.25], "O202": [2.03, -0.93, 2.65], "O199": [-0.3, 3.16, 1.47], "O198": [1.2, -3.27, 0.36], "Hf184": [3.42, 0.27, 1.73], "O209": [-3.05, 1.64, 2.12], "O203": [0.62, -3.12, 2.77], "Hf194": [2.61, -3.2, -1.07], "O160": [-2.96, 1.82, -2.48], "O152": [3.54, 0.14, -2.39], "O205": [-0.27, 2.0, 4.05], "O234": [3.68, 2.38, 1.7], "O218": [4.92, 0.44, 0.17], "O193": [-4.73, 2.19, 0.32], "O153": [2.96, 3.5, -2.53], "Hf238": [5.0, -1.06, -1.34], "Hf222": [4.75, 2.54, -0.49], "O179": [3.51, 4.14, 0.05], "Ga137": [3.37, 0.36, -4.26], "Hf204": [2.62, 5.13, -1.52], "Ga138": [2.45, 3.43, -4.27], "O156": [-5.72, 2.42, -2.26], "O211": [-5.56, 4.3, -0.61]}}, "higher_forms_without_the_electronic_search": {"r²SCAN": [{"eV_higher": 0.21, "net_spin_moment_mu_B": 0}]}}, {"charge": "−1", "formation_energy_eV": {"HSE06": 10.35, "HISS": 11.24, "r²SCAN": 9.97}, "in_HSE06": {"net_spin_moment_mu_B": 1, "atoms": [{"atom": "Hf221", "bonds_angstrom": {"O198": 2.06, "O257": 2.067, "O175": 2.079, "O203": 2.189, "O202": 2.218, "Hf223": 3.383}, "iao_charge": 1.29, "iao_charge_in_the_clean_stack": 1.57}, {"atom": "Hf223", "bonds_angstrom": {"O151": 2.05, "O176": 2.051, "O235": 2.06, "O163": 2.072, "O152": 2.213, "Hf221": 3.383}, "iao_charge": 1.28, "iao_charge_in_the_clean_stack": 1.56}, {"atom": "Hf224", "bonds_angstrom": {"O247": 2.051, "O229": 2.052, "O160": 2.058, "O163": 2.067, "O159": 2.111}, "iao_charge": 1.3, "iao_charge_in_the_clean_stack": 1.56}, {"atom": "Hf181", "bonds_angstrom": {"O209": 1.997, "O257": 2.051, "O199": 2.162, "O186": 2.209, "O247": 2.236, "O229": 2.688}, "iao_charge": 1.24, "iao_charge_in_the_clean_stack": 1.54}, {"atom": "Hf184", "bonds_angstrom": {"O202": 1.989, "O197": 2.107, "O234": 2.132, "O218": 2.145, "O176": 2.241, "O253": 2.246, "O235": 2.42}, "iao_charge": 1.52, "iao_charge_in_the_clean_stack": 1.55}, {"atom": "O233", "bonds_angstrom": {"Hf250": 2.072, "Hf196": 2.102, "Hf214": 2.33}, "bond_angles_degrees": [101.3, 101.7, 151.5], "iao_charge": -0.79, "iao_charge_in_the_clean_stack": -0.82}, {"atom": "Hf226", "bonds_angstrom": {"O244": 2.075, "O182": 2.163, "O197": 2.165, "O243": 2.173, "O253": 2.241, "O231": 2.248, "O206": 2.429, "O262": 2.724}, "iao_charge": 1.64, "iao_charge_in_the_clean_stack": 1.64}], "distances_across_the_defect_angstrom": {"Hf224–Hf181": 3.06, "Hf221–Hf181": 3.34, "Hf221–Hf223": 3.38, "Hf223–Hf224": 3.4, "Hf221–Hf224": 3.92, "Hf223–Hf181": 4.3}, "new_bonds_angstrom": {"Hf187–O232": 2.53, "Hf228–O247": 2.41}, "broken_bonds_angstrom": {"Hf184–O233": 2.87, "Hf226–O233": 3.28}, "largest_move_of_a_host_atom_angstrom": {"within 5 Å": 0.43, "beyond": 0.5}, "hirshfeld_spins": {"Hf221": 0.27, "Hf223": 0.21, "Hf181": 0.18, "Hf224": 0.1}, "hyperfine_couplings_MHz": [{"atom": "Hf221", "isotope": "Hf-177", "isotropic": 199.9, "principal_values": [189.9, 195.0, 214.7]}, {"atom": "Hf223", "isotope": "Hf-177", "isotropic": 198.0, "principal_values": [190.1, 194.1, 209.8]}, {"atom": "Hf181", "isotope": "Hf-177", "isotropic": 164.2, "principal_values": [159.2, 164.3, 169.0]}, {"atom": "O176", "isotope": "O-17", "isotropic": -16.2, "principal_values": [-24.0, -12.3, -12.3]}], "localised_orbitals": [{"eV": 1.45, "spin": "up", "filling": 1.0, "share_on_the_near_atoms": 0.86, "largest_shares": {"Hf221": 0.19, "Hf223": 0.18, "Hf181": 0.15, "Hf224": 0.13}}, {"eV": 1.89, "spin": "down", "filling": 1.0, "share_on_the_near_atoms": 0.87, "largest_shares": {"Hf181": 0.16, "Hf221": 0.16, "Hf224": 0.16, "Hf223": 0.16}}, {"eV": 3.18, "spin": "up", "filling": 1.0, "share_on_the_near_atoms": 0.87, "largest_shares": {"Hf221": 0.21, "Hf181": 0.17, "Hf223": 0.16, "Hf224": 0.1}}, {"eV": 4.56, "spin": "down", "filling": 0.0, "share_on_the_near_atoms": 0.72, "largest_shares": {"Hf221": 0.15, "Hf181": 0.14, "Hf223": 0.14, "Hf224": 0.11}}, {"eV": 4.69, "spin": "up", "filling": 0.0, "share_on_the_near_atoms": 0.58, "largest_shares": {"Hf181": 0.17, "Hf185": 0.12, "Hf223": 0.06, "Hf178": 0.05}}, {"eV": 4.8, "spin": "down", "filling": 0.0, "share_on_the_near_atoms": 0.47, "largest_shares": {"Hf181": 0.12, "Hf185": 0.11, "Hf223": 0.04, "Hf178": 0.04}}], "included_correction_for_periodic_images_eV": 0.05, "near_atoms_angstrom": {"Hf221": [0.18, -1.61, 1.22], "Hf223": [1.67, 0.01, -1.35], "Hf224": [-1.66, 0.67, -1.38], "Hf181": [-1.18, 1.42, 1.54], "O163": [0.13, 0.92, -2.38], "O257": [-0.67, -0.28, 2.56], "O229": [-2.83, -0.14, 0.11], "O202": [1.85, -0.51, 2.18], "O235": [2.51, 1.53, -0.24], "O175": [-1.51, -2.57, 0.48], "O247": [-1.85, 2.42, -0.34], "O186": [0.83, 1.92, 2.33], "O176": [3.02, -1.05, -0.21], "O151": [1.4, -1.8, -2.28], "O159": [-2.12, -1.19, -2.28], "O198": [1.33, -3.13, 0.43], "O199": [-0.47, 3.46, 1.36], "Hf184": [3.56, 0.26, 1.53], "Hf196": [1.04, 0.51, 3.83], "O209": [-3.05, 1.61, 2.22], "O203": [0.65, -3.08, 2.78], "O160": [-2.93, 1.85, -2.49], "O152": [3.6, 0.47, -2.33], "O234": [3.44, 2.36, 1.88], "O218": [5.08, 0.63, 0.05], "O233": [2.95, 1.34, 4.12], "O197": [4.54, -1.43, 2.33], "O182": [-4.34, -0.97, 2.98], "O253": [5.32, 0.85, 2.8], "Hf214": [4.69, 2.75, 3.47], "O206": [3.87, -2.61, 5.01], "Hf226": [5.38, -0.86, 4.24], "O231": [3.88, -0.31, 5.82], "Hf250": [3.0, 1.53, 6.18], "O243": [-4.92, 0.58, 5.36], "O244": [-4.68, -1.85, 5.39], "O262": [5.88, -3.44, 3.52]}}, "change of HSE06's formation energy in a cell of twice the area, eV": -0.03}, {"charge": "−2", "formation_energy_eV": {"HSE06": 13.93, "HISS": 15.54, "r²SCAN": 12.87}, "in_HSE06": {"net_spin_moment_mu_B": 0, "atoms": [{"atom": "Hf221", "bonds_angstrom": {"O198": 2.025, "O202": 2.097, "O257": 2.113, "O203": 2.113, "O176": 2.125, "O175": 2.435}, "iao_charge": 1.41, "iao_charge_in_the_clean_stack": 1.57}, {"atom": "Hf223", "bonds_angstrom": {"O176": 1.989, "O235": 2.038, "O152": 2.041, "O163": 2.047, "O151": 2.125}, "iao_charge": 1.39, "iao_charge_in_the_clean_stack": 1.56}, {"atom": "Hf224", "bonds_angstrom": {"O160": 2.016, "O247": 2.045, "O163": 2.047, "O159": 2.065, "O229": 2.088}, "iao_charge": 1.31, "iao_charge_in_the_clean_stack": 1.56}, {"atom": "Hf181", "bonds_angstrom": {"O209": 2.013, "O257": 2.042, "O199": 2.118, "O247": 2.206, "O229": 2.458, "O186": 2.477, "O205": 2.787}, "iao_charge": 1.3, "iao_charge_in_the_clean_stack": 1.54}, {"atom": "Ga138", "bonds_angstrom": {"N133": 2.022, "N124": 2.093, "N123": 2.096, "Hf204": 2.739}, "bond_angles_degrees": [83.5, 99.0, 104.6, 108.0, 119.8, 131.9], "iao_charge": 0.36, "iao_charge_in_the_clean_stack": 0.89}, {"atom": "O153", "bonds_angstrom": {"Hf222": 2.034, "Hf204": 2.049, "Ga141": 2.206}, "bond_angles_degrees": [103.7, 107.5, 144.9], "iao_charge": -0.72, "iao_charge_in_the_clean_stack": -0.76}, {"atom": "O152", "bonds_angstrom": {"Ga137": 1.911, "Hf223": 2.041, "Hf238": 2.159}, "bond_angles_degrees": [110.3, 111.9, 129.5], "iao_charge": -0.77, "iao_charge_in_the_clean_stack": -0.79}, {"atom": "Hf222", "bonds_angstrom": {"O153": 2.034, "O156": 2.095, "O211": 2.101, "O179": 2.108, "O218": 2.286, "O193": 2.308, "O235": 2.34, "O234": 2.618}, "iao_charge": 1.57, "iao_charge_in_the_clean_stack": 1.64}], "distances_across_the_defect_angstrom": {"Hf224–Hf181": 3.07, "Hf221–Hf181": 3.32, "Hf223–Hf224": 3.41, "Hf221–Hf223": 3.43, "Hf221–Hf224": 4.16, "Hf223–Hf181": 4.28}, "new_bonds_angstrom": {"Ga141–O153": 2.21, "O164–Hf228": 2.82, "O176–Hf221": 2.12, "Hf184–O186": 2.37, "O193–Hf222": 2.31, "Hf222–O234": 2.62, "Hf228–O247": 2.47}, "broken_bonds_angstrom": {"Ga138–O153": 2.48, "O152–Hf222": 3.28, "O176–Hf194": 2.83, "O176–Hf238": 3.12, "Hf178–O186": 3.33, "Hf226–O233": 3.24}, "largest_move_of_a_host_atom_angstrom": {"within 5 Å": 0.76, "beyond": 0.97}, "localised_orbitals": [{"eV": 2.25, "spin": "both", "filling": 1.0, "share_on_the_near_atoms": 0.87, "largest_shares": {"Hf181": 0.19, "Hf224": 0.17, "Hf221": 0.14, "Hf223": 0.11}}, {"eV": 4.99, "spin": "both", "filling": 0.0, "share_on_the_near_atoms": 0.52, "largest_shares": {"Hf224": 0.11, "Hf181": 0.08, "Hf223": 0.08, "Hf221": 0.07}}], "included_correction_for_periodic_images_eV": 0.12, "near_atoms_angstrom": {"Hf221": [0.65, -1.61, 1.3], "Hf224": [-1.63, 0.56, -1.42], "Hf181": [-1.13, 1.18, 1.55], "Hf223": [1.75, 0.12, -1.44], "O176": [2.3, -0.87, 0.19], "O163": [0.12, 0.88, -2.43], "O186": [1.32, 1.26, 1.89], "O257": [-0.53, -0.45, 2.62], "O229": [-2.7, -0.18, 0.22], "O247": [-1.71, 2.26, -0.29], "O175": [-1.39, -2.69, 0.52], "O235": [2.68, 1.66, -0.48], "O151": [1.44, -1.83, -2.22], "O159": [-2.11, -1.27, -2.24], "O199": [-0.26, 3.11, 1.49], "O202": [2.09, -0.95, 2.67], "O198": [1.29, -3.28, 0.35], "O209": [-3.0, 1.6, 2.18], "O160": [-2.78, 1.82, -2.49], "O203": [0.68, -3.15, 2.76], "O152": [3.56, 0.13, -2.38], "O205": [-0.24, 1.98, 4.06], "O234": [3.69, 2.34, 1.74], "O218": [5.0, 0.44, 0.16], "O193": [-4.6, 2.22, 0.38], "Hf238": [5.01, -1.09, -1.33], "O179": [3.53, 4.09, 0.11], "Ga137": [3.34, 0.4, -4.26], "Hf222": [4.82, 2.58, -0.6], "N133": [0.46, 2.95, -4.83], "Ga138": [2.2, 3.52, -3.96], "O153": [4.01, 3.42, -2.27], "Hf204": [2.72, 4.89, -1.65], "O156": [-5.33, 2.3, -2.2], "N123": [3.64, 2.22, -4.75], "O211": [-5.46, 4.31, -0.57], "Ga141": [5.34, 2.76, -3.89], "N124": [2.83, 5.3, -4.87]}}, "higher_forms_without_the_electronic_search": {"r²SCAN": [{"eV_higher": 0.5, "net_spin_moment_mu_B": 0, "new_bonds_angstrom": {"Hf228–O247": 2.28}, "broken_bonds_angstrom": {"O152–Hf223": 2.87, "Hf184–O233": 2.98, "Hf226–O233": 3.42}}]}}], "to_add_to_HSE06's_formation_energies_eV": {"with O from amorphous HfO₂ that is in equilibrium with the element Hf": -5.2}, "agreement_of_the_functionals": {"formation_energies_of_one_sign": "5 of 5"}, "run_times": ["r²SCAN relaxation in our DFT code, 22 runs (262 to 263 atoms): 176 to 1,239 s each on 16 vCPUs (AMD EPYC, AMD EPYC 9755, Intel Xeon).", "search of the defect's forms with the learned potential PET-MAD, 2 runs (262 atoms): 273 to 509 s each on 16 vCPUs (Intel Xeon).", "r²SCAN single point with a search for lower states in our DFT code, 7 runs (262 to 263 atoms): 182 to 1,111 s each on 32 vCPUs (AMD EPYC, AMD EPYC 9755).", "r²SCAN rough single points on the proposed forms in our DFT code (262 atoms): 142 s on 16 vCPUs (AMD EPYC).", "relaxations with a learned potential, and not DFT, 10 runs (262 atoms): 9 to 16 s each on one shared H100.", "HSE06 relaxation in our DFT code, 2 runs (263 to 526 atoms): 33 to 49 s each on one H200.", "HSE06 single point with a search for lower states in our DFT code, 6 runs (262 to 263 atoms): 1,140 to 2,428 s each on 32 vCPUs (AMD EPYC, Intel Xeon).", "HSE06 relaxation in our DFT code, 5 runs (262 atoms): 397 to 2,033 s each on 32 vCPUs (AMD EPYC, Intel Xeon).", "HISS single point with a search for lower states in our DFT code, 5 runs (262 atoms): 72 to 84 s each on one H100.", "HISS single point with a search for lower states in our DFT code (263 atoms): 1,463 s on 32 vCPUs (AMD EPYC).", "TASK single point with a search for lower states in our DFT code, 5 runs (262 atoms): 18 to 30 s each on one H100.", "TASK single point with a search for lower states in our DFT code (263 atoms): 170 s on 32 vCPUs (AMD EPYC).", "HSE06 single point with a search for lower states in our DFT code, 4 runs (262 atoms): 54 to 75 s each on one H100.", "r²SCAN relaxation in our DFT code (263 atoms): 21 s on one H100.", "HSE06 relaxation in our DFT code, 5 runs (525 atoms): 69 to 164 s each on one H100."]}